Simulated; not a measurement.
{"film": "IrSi", "face": "IrSi(011)", "precursor": "Ir(C2H4)2Cp", "co_reactants": ["SiH2Cl2"], "abbreviations": {"CpH": "cyclopentadiene, C5H6", "Cp": "cyclopentadienyl, C5H5"}, "about": "A calculated cycle of thermal atomic layer deposition (ALD), in growth on one face of the film itself, so it says nothing of nucleation on another material. Its values are calculated, and use a measurement only where they say so. The precursor and the process may never have been tried, and volatility wasn't calculated. * marks an adsorbed species, (g) a gas and (s) a solid. Formulas show which atoms are joined, and no multiple bonds.", "caveat": "In rev-vdW-DF2's tests of this slab with Cl, CO and an adatom, a finer k-mesh than the energies' moved an energy of adsorption by up to 0.03 eV (1.6%), and more held layers by 0.07 eV (4.1%), where the percentages are of those energies' mean size.", "series": ["Thermal ALD on IrSi(011) with SiH2Cl2, in which the metal's precursor changes", "Thermal ALD on IrSi(011) from Ir(C2H4)2Cp, in which the co-reactant changes", "Thermal ALD from Ir(C2H4)2Cp and SiH2Cl2, in which the film or its face changes"], "conditions": "Ir(C2H4)2Cp at 10 Pa for 2 s, then SiH2Cl2 at 100 Pa for 10 s, each followed by 5 s in vacuum.", "method": {"slab": "The slab was cut from the crystal at rev-vdW-DF2's lattice (a = 5.556, b = 3.295, c = 6.265 Å), and is 7.4 Å thick, with its lowest 50% of atoms held and Si outermost. In rev-vdW-DF2 it had the lowest surface energy, by only 1 to 3%, of 38 endings of 9 low-index faces that aren't polar, each in its smallest cell, at chemical potentials midway between those of the film's equilibria with its two neighbouring solids.", "dft": "Plane-wave PAW DFT in our DFT code. Each adsorbed fragment and each step was calculated alone on a slab about 11 to 14 Å wide. Learned potentials proposed poses and paths, and rev-vdW-DF2 gave the structures and the adsorbates' harmonic vibrations. r²SCAN+rVV10, optB88-vdW and RPBE are single points on those. optB88-vdW is close kin to rev-vdW-DF2, so their agreement shows little. RPBE has no dispersion, and can leave a molecule unbound on those structures, which acts as a false barrier to its landing, so its kinetics means little for bulky precursors.", "network": "The steps were listed by rule: the loss of each ligand, the scissions of small fragments, chosen transfers of H and of ligands, and the ways to volatile products. A step outside that list may be faster. A metal complex or silane that any of our cycles doses is taken only in the pose in which it lands, even where a step makes it on the face. Some have a form that is lower by 0.2 to about 2 eV, so such a step can be far too slow. A larger ligand breaks down only by the one or two routes that a rough search with the learned potential PET-MAD found easiest, and takes H in one order. That choice matters: for one Ru precursor, adding other cycles' carbon fragments cut the growth 7 to 600 times, and the precursor's own deposition thousands of times.", "rates": "Harmonic transition-state theory, on the adsorbates' own modes less a saddle's lowest, with those under 50 cm⁻¹ raised to that, and ideal gases with their full entropy. There's no tunnelling, and equivalent paths count once. Diffusion and a molecule's landing in its adsorbed state are assumed to have no barrier. An atom joins or leaves a solid, with no barrier, as a bare adatom. On a flat face a lone one usually lies well above the solid, so the last ligand may leave more easily at a real step or island. A metal atom can also do so with one of the face's O, as at a kink, and in a further run with one halogen. Either can give etching, which may or may not be real. Where DFT's layers of a compound film's own elements, or of Al or Zn, gather into islands, atoms also pass straight between those and the solids, which can speed etching as well as growth, though a step's values are a lone adatom's. Other atoms first have to leave theirs.", "simulation": "Our own mean-field rate equations, with 15 sites a nm² and nothing fitted to measurements, ran from the clean face for up to 100 cycles. Residues can go on building up for thousands, so even a growth that isn't marked as still changing may later fall, or stop. By-products never return, one with a metal, Si or B but no C or H leaves no faster than its vapour pressure in that functional allows (where it isn't also a reactant, and the calculated solids and 100 Pa of O2 can make it up; RPBE's is often many powers of ten above the others', and can give false etching), and the face keeps its structure. In a cycle, residues stay on top and block the face, and a solid that their chemical potentials favour is only noted. The precursor was also run by itself, on the steps that all its cycles on this face share, and once more with its metal's carbides, nitrides, oxides and phosphides free to grow and one atomic layer of the film within reach. Any carbon of its own can also become graphite, with no barrier, in a third such run, and in no other. In those three its own O, and its N except on a nitride, are crowded as its other fragments are. No other solid has a surface of its own, so the model can miss the growth of an oxide that ends a real window. The cycles ended sooner only where they repeated exactly, or were very slow to integrate. Any others are marked as still changing if their deposit varied by over 5% plus 0.005 atoms a nm² in the last 30, unless they swing. A swing's mean can depend on the time steps. The metal and each calculated compound of the film's two elements can grow, with no barrier to nucleation or to mixing, though a bare metal atom reaches a compound only through its pure solid, and one atomic layer of the earlier film can react in each cycle, or in the whole of a reactant's run by itself. Many windows rest on that depth. Si or B that nothing takes up stays adsorbed, so its dose limits itself by assumption. Bare foreign adatoms that are under 1e-20 a site name no solid, unless the face also holds islands of them, or bare carbon chains. A gas whose solids weren't calculated is assumed to have another halide's vapour pressure: IrCl3 takes IrI3's. In rev-vdW-DF2 at 300 °C, 37 pairs of one metal's like chlorides, bromides and iodides, of which at least one was under 100 Pa, differed by a mean 0.8 powers of ten (6% of the free energy of vaporisation), and Mo's and Rh's fluorides by up to 4.", "crowding": "A fragment's binding weakens as in DFT's layers of it, or of one with the same two or more atoms other than H, and steeply beyond the densest, which a small cell can make too sharp for a large ligand. Any other, and NH3, is raised by the layer's spreading pressure times its van der Waals footprint, and if it's volatile by at most its binding. Any attraction in DFT's layers is left out, unless single atoms gather into islands. A gas with a calculated vapour pressure counts as volatile above 1e-4 Pa, a sharp switch that can itself start or stop the growth. Only this cycle's own layers lend their curves, so another cycle on this face may crowd the same fragment differently. A molecule that may lie on top of the layer takes almost no room, so one that evaporates slowly can pile up past a layer. A metal complex's saddle is raised as its reactants are, and any other by the mean of its two sides. There are no hydrogen bonds between unlike species, so NH3 and H2O are hindered too much. In 5678 of our rev-vdW-DF2 calculations of a fragment or a saddle in a layer of another, made after this rule was chosen, the mean rise was 0.52 eV, and 0.80 eV by this rule, whose mean error was 0.50 eV (77% of the rises' mean size). 40% of those layers were of O, CO, Cl or F, and 75% on pure metals. A full layer can jam, since a step's products need their whole size in it, which can give a false lack of growth. Growth can be very sensitive to those sizes: making one residue 7% smaller cut one cycle's a hundredfold, and giving fragments that differ only in H their own sizes, in place of one, moved some onsets by over 200 K, in several functionals alike. The model also assumes that H crowds only H, that bare metal atoms crowd only each other, that a co-reactant's own O, N, halogen, Si, B, Al or Zn species crowd only each other (but for O beside a halide or oxide precursor), and that all the rest crowd each other. In DFT's layers those groups do crowd each other. The assumption stands in for a real layer's defects and for reactions on top of it, so the groups' amounts can add up to more than a real face holds. One further run has a single group. Where a layer was calculated in two cells, and its lone fragment binds more strongly in the wider one than in the narrower, that gain is left out, as is any smaller repulsion."}, "checks_against_measurements": ["This model missed our pass mark against published processes (70% of each outcome right, and temperatures within 50 K, better than guessing their median and 75% in order). So did an earlier version, whose cases guided its changes. It ran at its own doses, on flat faces, and is fitted to no case, but wasn't built blind to any. Growth counted, self-limited or not, at any temperature that the paper tried, unless one foreign solid stayed favoured. The figures are rev-vdW-DF2's. Its new cases are too few for a pass. Of 6 processes that grew the metal, it grew it in 3, but all of those are just old cases with one more dose. In 6 that grew an oxide or a nitride, it grew no metal, but nothing else either. For 7 precursors, its temperatures of decomposition were a mean 219 K from the published ones (42% of the absolute temperature; +162 K with its sign), or 120 K (23%; +40 K) if their carbon can become graphite, against 85 K for guessing their median. Many of the published ones are only upper bounds, and one is disputed. On the old cases, which are no test of the changes, it grew the metal in 19 of the 24 that did (RPBE in 4, and rev-vdW-DF2 in 2 if every adsorbate crowds every other), and wrongly in 3 of the 11 that didn't. It was off by 78 K (16%; +58 K) in 18 lowest reported temperatures of growth, against 47 K for guessing, and by 267 K (50%; +255 K) in 8 of decomposition, or 126 K (24%; +37 K) with graphite, against 86 K. Temperatures outside 50 to 650 °C count as those ends, and without graphite 9 of the 15 precursors didn't decompose below 650 °C. Most of the processes that grew the metal burn the ligands of Ru, Rh or Ir, and none confirms the model's growth from a chloride, or of a silicide or an aluminide.", "Against the tabulated enthalpies of 26 whole reactions of 12 precursors (halides, carbonyls and RuO₄), for each molecule of precursor, the mean absolute error was 1.57 eV (47% of the mean size) in rev-vdW-DF2, 1.59 (47%) in r²SCAN+rVV10, 1.94 (57%) in optB88-vdW and 1.76 (52%) in RPBE. Every one was too far uphill in every method, so the methods' spread doesn't show this error. VASP repeated three of them in all but RPBE, and was a further 0.05 to 0.36 eV uphill (2% to 13% of the error). In rev-vdW-DF2, 93 differences between them of over 0.3 eV (5.1 on average) were 15% off, and 95% had the right sign. So rev-vdW-DF2 missed our pass mark (0.5 eV and 15%). For 3 that burn two precursors' ligands, the mean absolute error was 5.53 eV (8.9% of the mean size) in rev-vdW-DF2, 4.46 (7.1%) in r²SCAN+rVV10, 5.67 (9.1%) in optB88-vdW and 4.88 (7.8%) in RPBE. So rev-vdW-DF2 missed our pass mark (the same).", "Against 15 barriers of small molecules on Ru, Rh, Ir and NiAl, derived from measurements (three are those of functionals that match molecular beams, one of them RPBE), the mean absolute error was 0.41 eV (46% of the mean size) in rev-vdW-DF2, 0.50 (55%) in r²SCAN+rVV10, 0.35 (39%) in optB88-vdW and 0.16 (18%) in RPBE. On average rev-vdW-DF2 put the 7 from the gas 0.56 eV (77%) too low, the 5 splittings on the surface 0.29 eV (31%) too low and the 3 recombinations 0.28 eV (22%) too high. In rev-vdW-DF2, 29 differences between them of over 0.2 eV (0.87 on average) were 58% off, and 86% had the right sign. So rev-vdW-DF2 missed our pass mark (0.2 eV and 25%, with differences under 50% off and 85% right in sign). RPBE met it. Trends between faces are barely tested. No measured case had a halogen, a precursor or a large ligand, or was on Mo or a silicide.", "Against 9 binding energies of H, O and small molecules on Ru, Rh and Ir, derived from measurements, the mean absolute error was 0.33 eV (29% of the mean size) in rev-vdW-DF2, 0.49 (43%) in r²SCAN+rVV10, 0.33 (29%) in optB88-vdW and 0.29 (25%) in RPBE. In rev-vdW-DF2, all of them were too strong. RPBE's error is mostly that of NH₃ and two alkanes, which it binds too weakly or not at all. In rev-vdW-DF2, 7 differences between them of over 0.2 eV (0.61 on average) were 25% off, and 100% had the right sign. So rev-vdW-DF2 missed our pass mark (0.2 eV and 25%, with differences under 50% off and 85% right in sign). Trends between faces are barely tested. No measured case had a halogen, a precursor or a large ligand, or was on Mo or a compound."], "this_network": {"fragments": 70, "steps": {"with a saddle": 85, "with no saddle on their lowest proposed path": 7, "with an estimated top": 4, "dropped, since a fragment of theirs falls apart by itself": 1}, "layers": 15}, "how_steps_are_given": "Each functional's list is the reaction energy and the barrier (electronic, in eV), and log10 of the rate constant per second at 200, 300 and 400 °C. All are for the bare face, and count from reactants that lie apart, so crowding changes them. A rate is the constant times each reactant's coverage, and a landing's is for one site at its dose's pressure. The bonds and the prefactor are rev-vdW-DF2's, and the prefactor goes with the electronic barrier at 300 °C. The lists of fastest steps rank only scissions, chosen transfers and desorption, and not additions or most other reverse steps, which may be faster.", "cycle": {"simulation": "rev-vdW-DF2's at 375 °C", "outcome": "self-limited growth", "its last cycle's balance for each Ir atom, to two figures, without traces but with side reactions, which an endless supply of gas can make huge": "Ir(C2H4)2Cp(g) + 9.8 SiH2Cl2(g) → 0.1 Ir3Si4(s) + 0.059 Ir3Si5(s) + 0.12 Ir4Si5(s) + 0.033 IrSi(s) + 0.95 CpH(g) + 8.5 SiCl2(g) + 2.1 C2H4(g) + 0.045 C2H2(g) + 7.9 H2(g) + 2.7 HCl(g)", "route": "One closed route along that cycle's net flows, for one unit of Ir4Si5. Others run beside it, so its net reaction needn't be the balance.", "net": {"reaction": "4 Ir(C2H4)2Cp(g) + 7 SiH2Cl2(g) → Ir4Si5(s) + 4 CpH(g) + 2 SiCl2(g) + 8 C2H4(g) + 10 HCl(g)", "electronic energy, and free energy at 200, 300 and 400 °C with each gas at 1 bar, in eV": {"rev-vdW-DF2": [3.6, -5.78, -7.62, -9.45], "r²SCAN+rVV10": [4.8, -4.58, -6.42, -8.25], "optB88-vdW": [4.22, -5.16, -7.0, -8.83], "RPBE": [2.61, -6.77, -8.62, -10.44]}, "agreement": "The functionals agree on the sign at 300 °C, where they differ by up to 2.20 eV, or 30% of its mean size.", "by_other_methods": {"about": "Enthalpy at 298 K, partly from measurement. The gases and the solid's free atoms are in each method, in Gaussians, with rev-vdW-DF2's vibrations. The atoms condense by their elements' measured enthalpies of sublimation (CRC Handbook, 2000), and a compound forms from its elements in rev-vdW-DF2. It has no spin–orbit coupling, whose lowering of a heavy atom would put deposition further downhill. No rate or simulation uses it. Against the tabulated enthalpies of 12 reductions of gaseous halides and oxides by H₂, the mean absolute error was 0.46 eV (20% of the mean size) in ωB97M-V, 0.55 (23%) in ωB97M(2) and 0.35 (15%) in CCSD(T). So ωB97M-V missed our pass mark (0.5 eV and 15%). On the 26 reactions by which the slabs' methods were checked, the mean absolute error was 0.72 eV (21% of the mean size) in ωB97M-V, 0.85 (25%) in ωB97M(2) and 0.32 (9.4%) in CCSD(T). On the 3 that burn ligands, the mean absolute error was 1.68 eV (2.7% of the mean size) in ωB97M-V, 1.68 (2.7%) in ωB97M(2) and 0.32 (2.1%) in CCSD(T) (on the 1 that gave a value). No scored case had Rh or Ir.", "enthalpy_at_25_°C_eV": {"CCSD(T)": 4.81, "ωB97M-V": 4.6, "ωB97M(2)": 7.71}}}, "doses": [{"dose": "Ir(C2H4)2Cp", "sum": "4 Ir(C2H4)2Cp(g) + 4 Si* → 4 IrSi(s) + 2 CpH(g) + 2 cyclo[CCHCHCHCH]* + 8 C2H4(g)", "steps": [{"step": "Ir(C2H4)2Cp(g) → Ir(C2H4)2(Cp)*", "times": "4", "rev-vdW-DF2": [-1.8, 0.0, 3.7, 3.6, 3.6], "r²SCAN+rVV10": [-2.23, 0.0, 3.7, 3.6, 3.6], "optB88-vdW": [-1.68, 0.0, 3.7, 3.6, 3.6], "RPBE": [0.26, 0.26, -6.5, -5.9, -5.4]}, {"step": "Ir(C2H4)2(Cp)* → Ir(C2H4)(Cp)* + C2H4*", "times": "4", "rev-vdW-DF2": [-0.96, 0.81, 7.4, 8.8, 9.9], "r²SCAN+rVV10": [-1.11, 0.9, 6.4, 8.0, 9.2], "optB88-vdW": [-0.98, 0.68, 8.8, 10.0, 10.9], "RPBE": [-1.2, 0.45, 11.3, 12.1, 12.6], "bonds_at_the_saddle": "Ir–C 3.20 Å", "log10_prefactor": 16.0}, {"step": "Ir(C2H4)(Cp)* → Ir(Cp)* + C2H4*", "times": "4", "rev-vdW-DF2": [-0.88, 0.6, 6.3, 7.4, 8.1], "r²SCAN+rVV10": [-1.15, 0.53, 7.1, 8.0, 8.7], "optB88-vdW": [-0.74, 0.71, 5.1, 6.4, 7.3], "RPBE": [-1.13, 0.67, 5.6, 6.8, 7.6], "bonds_at_the_saddle": "Ir–C 2.65 Å", "log10_prefactor": 12.7}, {"step": "Ir(Cp)* → Ir(cyclo[CCHCHCHCH])* + H*", "times": "4", "rev-vdW-DF2": [0.48, 1.57, -3.1, -0.4, 1.5], "r²SCAN+rVV10": [0.53, 1.74, -5.0, -2.0, 0.1], "optB88-vdW": [0.52, 1.59, -3.3, -0.6, 1.3], "RPBE": [0.98, 1.93, -7.0, -3.6, -1.3], "bonds_at_the_saddle": "C–H 1.49 Å", "log10_prefactor": 13.4}, {"step": "Ir(cyclo[CCHCHCHCH])* → Ir* + cyclo[CCHCHCHCH]*", "times": "4", "rev-vdW-DF2": [1.16, 1.57, -3.7, -0.8, 1.2], "r²SCAN+rVV10": [1.21, 1.79, -6.0, -2.7, -0.4], "optB88-vdW": [1.08, 1.45, -2.4, 0.3, 2.1], "RPBE": [1.18, 1.66, -4.6, -1.5, 0.6], "bonds_at_the_saddle": "Ir–C 2.97 Å", "log10_prefactor": 13.1}, {"step": "cyclo[CCHCHCHCH]* + H* → (Cp)*", "times": "2", "rev-vdW-DF2": [-0.3, 0.68, 6.0, 7.2, 8.0], "r²SCAN+rVV10": [-0.12, 1.02, 2.4, 4.3, 5.6], "optB88-vdW": [-0.42, 0.59, 7.0, 8.0, 8.8], "RPBE": [-0.39, 0.72, 5.5, 6.8, 7.8], "bonds_at_the_saddle": "C–H 1.54 Å", "log10_prefactor": 13.2}, {"step": "(Cp)* + H* → CpH*", "times": "2", "rev-vdW-DF2": [-0.41, 0.57, 7.0, 8.1, 8.8], "r²SCAN+rVV10": [-0.36, 0.68, 5.9, 7.1, 8.0], "optB88-vdW": [-0.42, 0.64, 6.4, 7.5, 8.3], "RPBE": [-0.34, 0.73, 5.4, 6.7, 7.6], "bonds_at_the_saddle": "C–H 1.60 Å", "log10_prefactor": 13.1}, {"step": "CpH* → CpH(g)", "times": "2", "rev-vdW-DF2": [1.88, 1.88, -0.7, 2.7, 5.0], "r²SCAN+rVV10": [2.28, 2.28, -4.9, -0.8, 2.0], "optB88-vdW": [1.73, 1.73, 0.9, 4.0, 6.1], "RPBE": [0.68, 0.68, 12.1, 13.1, 13.1], "log10_prefactor": 19.2}, {"step": "C2H4* → C2H4(g)", "times": "8", "rev-vdW-DF2": [1.16, 1.16, 5.3, 7.4, 8.8], "r²SCAN+rVV10": [1.43, 1.43, 2.4, 5.0, 6.7], "optB88-vdW": [1.08, 1.08, 6.2, 8.1, 9.4], "RPBE": [0.47, 0.47, 12.7, 13.1, 13.1], "log10_prefactor": 17.6}, {"step": "Ir* → Ir(s)", "times": "4", "reaction_energy_eV": {"rev-vdW-DF2": -1.2, "r²SCAN+rVV10": -1.33, "optB88-vdW": -1.1, "RPBE": -1.08}}, {"step": "3/5 Ir(s) + Si* → 1/5 Ir3Si5(s)", "times": "20/3", "reaction_energy_eV": {"rev-vdW-DF2": -0.43, "r²SCAN+rVV10": -0.56, "optB88-vdW": -0.44, "RPBE": -0.45}}, {"step": "4/5 Ir3Si5(s) → 3/5 Ir4Si5(s) + Si*", "times": "5/3", "reaction_energy_eV": {"rev-vdW-DF2": -0.17, "r²SCAN+rVV10": -0.09, "optB88-vdW": -0.18, "RPBE": -0.17}}, {"step": "Ir4Si5(s) → 4 IrSi(s) + Si*", "reaction_energy_eV": {"rev-vdW-DF2": -0.02, "r²SCAN+rVV10": 0.09, "optB88-vdW": 0.02, "RPBE": 0.01}}]}, {"dose": "SiH2Cl2", "sum": "4 IrSi(s) + 2 cyclo[CCHCHCHCH]* + 7 SiH2Cl2(g) → Ir4Si5(s) + 2 CpH(g) + 2 SiCl2(g) + 10 HCl(g) + 4 Si*", "steps": [{"step": "SiH2Cl2(g) → SiH2Cl2*", "times": "7", "rev-vdW-DF2": [-0.44, 0.0, 4.9, 4.9, 4.8], "r²SCAN+rVV10": [-0.51, 0.0, 4.9, 4.9, 4.8], "optB88-vdW": [-0.49, 0.0, 4.9, 4.9, 4.8], "RPBE": [0.24, 0.24, -1.1, -0.4, 0.1]}, {"step": "SiH2Cl2* → SiHCl2* + H*", "times": "7", "rev-vdW-DF2": [-1.63, 0.04, 11.9, 12.0, 12.0], "r²SCAN+rVV10": [-1.97, 0.01, 12.2, 12.2, 12.2], "optB88-vdW": [-1.38, 0.09, 11.3, 11.5, 11.6], "RPBE": [-1.35, 0.13, 10.9, 11.1, 11.3], "bonds_at_the_saddle": "Si–H 1.57 Å", "log10_prefactor": 12.3}, {"step": "SiHCl2* → SiHCl* + Cl*", "times": "5", "rev-vdW-DF2": [-0.38, 0.09, 11.7, 11.9, 12.0], "r²SCAN+rVV10": [-0.44, 0.1, 11.5, 11.7, 11.9], "optB88-vdW": [-0.43, 0.06, 12.0, 12.2, 12.2], "RPBE": [-0.46, 0.12, 11.4, 11.6, 11.8], "bonds_at_the_saddle": "Si–Cl 2.35 Å", "log10_prefactor": 12.7}, {"step": "SiHCl2* → SiCl2* + H*", "times": "2", "rev-vdW-DF2": [-0.29, 0.45, 8.6, 9.4, 9.9], "r²SCAN+rVV10": [-0.38, 0.48, 8.2, 9.1, 9.7], "optB88-vdW": [-0.28, 0.39, 9.1, 9.9, 10.4], "RPBE": [-0.27, 0.43, 8.7, 9.5, 10.1], "bonds_at_the_saddle": "Si–H 3.04 Å", "log10_prefactor": 13.3}, {"step": "SiCl2* → SiCl2(g)", "times": "2", "rev-vdW-DF2": [3.03, 3.03, -14.1, -8.7, -5.0], "r²SCAN+rVV10": [3.56, 3.56, -19.7, -13.4, -8.9], "optB88-vdW": [2.96, 2.96, -13.4, -8.2, -4.5], "RPBE": [2.25, 2.25, -5.9, -1.9, 0.9], "log10_prefactor": 17.9}, {"step": "SiHCl* → SiCl* + H*", "times": "5", "rev-vdW-DF2": [0.06, 0.33, 9.6, 10.2, 10.6], "r²SCAN+rVV10": [0.04, 0.38, 9.1, 9.8, 10.2], "optB88-vdW": [0.17, 0.35, 9.4, 10.0, 10.4], "RPBE": [-0.05, 0.29, 10.0, 10.5, 10.9], "bonds_at_the_saddle": "Si–H 2.36 Å", "log10_prefactor": 13.1}, {"step": "cyclo[CCHCHCHCH]* + H* → (Cp)*", "times": "2", "values": "as above"}, {"step": "(Cp)* + H* → CpH*", "times": "2", "values": "as above"}, {"step": "CpH* → CpH(g)", "times": "2", "values": "as above"}, {"step": "SiCl* → Cl* + Si*", "times": "5", "rev-vdW-DF2": [-0.21, 0.41, 8.2, 9.0, 9.5], "r²SCAN+rVV10": [-0.24, 0.5, 7.3, 8.2, 8.8], "optB88-vdW": [-0.2, 0.36, 8.8, 9.5, 9.9], "RPBE": [-0.13, 0.58, 6.4, 7.5, 8.2], "bonds_at_the_saddle": "Si–Cl 2.14 Å", "log10_prefactor": 12.6}, {"step": "4 IrSi(s) + Si* → Ir4Si5(s)", "reaction_energy_eV": {"rev-vdW-DF2": 0.02, "r²SCAN+rVV10": -0.09, "optB88-vdW": -0.02, "RPBE": -0.01}}, {"step": "Cl* + H* → HCl*", "times": "10", "rev-vdW-DF2": [1.39, 1.47, -1.6, 1.0, 2.8], "r²SCAN+rVV10": [1.67, 1.75, -4.6, -1.4, 0.7], "optB88-vdW": [1.33, 1.43, -1.2, 1.3, 3.1], "RPBE": [1.32, 1.55, -2.4, 0.3, 2.2], "bonds_at_the_saddle": "Cl–H 1.55 Å", "log10_prefactor": 13.9}, {"step": "HCl* → HCl(g)", "times": "10", "rev-vdW-DF2": [0.34, 0.34, 10.9, 11.4, 11.7], "r²SCAN+rVV10": [0.39, 0.39, 10.3, 10.9, 11.4], "optB88-vdW": [0.36, 0.36, 10.6, 11.2, 11.6], "RPBE": [0.0, 0.0, 13.0, 13.1, 13.1], "log10_prefactor": 14.4}]}]}, "competing_reactions": {"fastest_steps_of_each_reactant_and_ligand": {"Ir(C2H4)2(Cp)*": [{"step": "Ir(C2H4)2(Cp)* → Ir(C2H4)(Cp)* + C2H4*", "values": "as above"}, {"step": "Ir(C2H4)2(Cp)* → Ir(C2H4)2* + (Cp)*", "note": "Its top is the highest of several saddles.", "rev-vdW-DF2": [-1.25, 0.85, 5.2, 6.8, 7.9], "r²SCAN+rVV10": [-1.41, 1.09, 2.6, 4.6, 6.0], "optB88-vdW": [-1.27, 0.62, 7.6, 8.8, 9.6], "RPBE": [-1.68, 0.49, 9.0, 9.9, 10.6], "bonds_at_the_saddle": "Ir–C 2.23 Å", "log10_prefactor": 14.2}, {"step": "Ir(C2H4)2(Cp)* → Ir(C2H4)2Cp(g)", "rev-vdW-DF2": [1.8, 1.8, 1.2, 4.5, 6.7], "r²SCAN+rVV10": [2.23, 2.23, -3.4, 0.6, 3.4], "optB88-vdW": [1.68, 1.68, 2.4, 5.5, 7.5], "RPBE": [-0.26, 0.0, 13.0, 13.1, 13.1], "log10_prefactor": 20.3}], "SiH2Cl2*": [{"step": "SiH2Cl2* → SiH2Cl* + Cl*", "note": "Its lowest proposed path had no saddle. Any further barrier is the height of a pose on that path over the lowest one. In DFT further bonds parted beyond its top.", "rev-vdW-DF2": [-1.77, 0.02, 13.0, 13.1, 13.1], "r²SCAN+rVV10": [-2.05, 0.03, 12.8, 13.0, 13.1], "optB88-vdW": [-1.59, 0.01, 13.0, 13.1, 13.1], "RPBE": [-1.56, 0.0, 13.0, 13.1, 13.1], "log10_prefactor": 13.3}, {"step": "SiH2Cl2* → SiH2Cl2(g)", "rev-vdW-DF2": [0.44, 0.44, 11.6, 12.3, 12.8], "r²SCAN+rVV10": [0.51, 0.51, 10.9, 11.7, 12.2], "optB88-vdW": [0.49, 0.49, 11.2, 11.9, 12.4], "RPBE": [-0.24, 0.0, 13.0, 13.1, 13.1], "log10_prefactor": 16.2}, {"step": "SiH2Cl2* → SiHCl2* + H*", "values": "as above"}], "C2H4*": [{"step": "C2H4* → CH2CH* + H*", "rev-vdW-DF2": [0.15, 0.71, 6.5, 7.6, 8.4], "r²SCAN+rVV10": [-0.01, 0.79, 5.7, 7.0, 7.8], "optB88-vdW": [0.28, 0.77, 5.8, 7.1, 8.0], "RPBE": [0.21, 0.77, 5.8, 7.1, 7.9], "bonds_at_the_saddle": "C–H 1.67 Å", "log10_prefactor": 13.9}, {"step": "C2H4* → C2H4(g)", "values": "as above"}, {"step": "C2H4* → 2 CH2*", "rev-vdW-DF2": [0.24, 1.5, -2.7, 0.0, 2.0], "r²SCAN+rVV10": [0.03, 1.63, -4.1, -1.1, 1.0], "optB88-vdW": [0.39, 1.52, -2.9, -0.1, 1.8], "RPBE": [0.37, 1.54, -3.1, -0.3, 1.7], "bonds_at_the_saddle": "C–C 2.01 Å", "log10_prefactor": 13.2}], "(Cp)*": [{"step": "(Cp)* → cyclo[CCHCHCHCH]* + H*", "rev-vdW-DF2": [0.3, 0.99, 4.2, 5.8, 7.0], "r²SCAN+rVV10": [0.12, 1.14, 2.6, 4.5, 5.9], "optB88-vdW": [0.42, 1.01, 3.9, 5.6, 6.8], "RPBE": [0.39, 1.11, 2.9, 4.7, 6.1], "bonds_at_the_saddle": "C–H 1.54 Å", "log10_prefactor": 14.5}]}, "the_precursor_alone": {"about": "One dose and purge of the precursor on the clean face at 400 °C, in rev-vdW-DF2's simulation.", "gases_given_off_less_taken_up_per_nm2": {"C2H4(g)": 11, "Ir(C2H4)2Cp(g)": -5.4, "CpH(g)": 2.8, "C2H2(g)": 0.35, "H2(g)": 0.036}, "left_on_each_nm2": {"cyclo[CCHCHCHCH]*": 2.0, "CHCHCCH*": 0.26, "Ir(cyclo[CCHCHCHCH])*": 0.18, "CHCHCHCCH*": 0.083, "CHCHCH*": 0.081}, "one_of_its_routes": "1/2 IrSi(s) + Ir(C2H4)2Cp(g) → 1/2 Ir3Si(s) + 1/2 CpH(g) + 1/2 cyclo[CCHCHCHCH]* + 2 C2H4(g)", "steps": [{"step": "Ir(C2H4)2Cp(g) → Ir(C2H4)2(Cp)*", "values": "as above"}, {"step": "Ir(C2H4)2(Cp)* → Ir(C2H4)(Cp)* + C2H4*", "values": "as above"}, {"step": "Ir(C2H4)(Cp)* → Ir(Cp)* + C2H4*", "values": "as above"}, {"step": "Ir(Cp)* → Ir(cyclo[CCHCHCHCH])* + H*", "values": "as above"}, {"step": "Ir(cyclo[CCHCHCHCH])* → Ir* + cyclo[CCHCHCHCH]*", "values": "as above"}, {"step": "cyclo[CCHCHCHCH]* + H* → (Cp)*", "times": "1/2", "values": "as above"}, {"step": "(Cp)* + H* → CpH*", "times": "1/2", "values": "as above"}, {"step": "CpH* → CpH(g)", "times": "1/2", "values": "as above"}, {"step": "C2H4* → C2H4(g)", "times": "2", "values": "as above"}, {"step": "Ir* → Ir(s)", "values": "as above"}, {"step": "3/2 IrSi(s) → 1/2 Ir3Si(s) + Si*", "times": "1/3", "reaction_energy_eV": {"rev-vdW-DF2": 0.74, "r²SCAN+rVV10": 0.88, "optB88-vdW": 0.78, "RPBE": 0.75}}, {"step": "3 Ir(s) + Si* → Ir3Si(s)", "times": "1/3", "reaction_energy_eV": {"rev-vdW-DF2": -0.91, "r²SCAN+rVV10": -1.09, "optB88-vdW": -0.86, "RPBE": -0.95}}]}, "by_thermodynamics": {"about": "Each reactant's most favourable overall reaction by itself or with the film, whatever its rate, among the calculated solids and this network's gases, by rev-vdW-DF2's free energy at 300 °C.", "Ir(C2H4)2Cp": {"reaction": "1/2 IrSi(s) + Ir(C2H4)2Cp(g) → 1/2 Ir3Si(s) + 23/4 C(s) + 13/4 CH4(g)", "electronic energy, and free energy at 200, 300 and 400 °C with each gas at 1 bar, in eV": {"rev-vdW-DF2": [-5.18, -6.49, -6.73, -6.96], "r²SCAN+rVV10": [-5.34, -6.64, -6.89, -7.12], "optB88-vdW": [-5.24, -6.54, -6.79, -7.02], "RPBE": [-4.39, -5.69, -5.94, -6.17]}, "agreement": "The functionals agree on the sign at 300 °C, where they differ by up to 0.95 eV, or 14% of its mean size."}, "SiH2Cl2": {"reaction": "2 IrSi(s) + SiH2Cl2(g) → 1/2 Ir4Si5(s) + 1/2 SiCl4(g) + H2(g)", "electronic energy, and free energy at 200, 300 and 400 °C with each gas at 1 bar, in eV": {"rev-vdW-DF2": [-0.34, -0.47, -0.5, -0.52], "r²SCAN+rVV10": [-0.38, -0.51, -0.53, -0.55], "optB88-vdW": [-0.29, -0.42, -0.44, -0.46], "RPBE": [-0.22, -0.35, -0.37, -0.39]}, "agreement": "The functionals agree on the sign at 300 °C, where they differ by up to 0.16 eV, or 35% of its mean size."}}, "decomposition_in_the_gas": {"method": "Single points in Gaussian bases in our DFT code, on PBE0-D3(BJ) structures, for the single steps that a search with the learned potential OrbMol-v2 found likeliest. Saddles have transition-state theory's rates, and bonds that break without one a ceiling, from rejoining at every collision. The rates are for 10 Pa of the vapour in 100 Pa of N2, and are forward ones alone, so less is lost where the products rejoin. Surfaces, chains and routes of several steps aren't counted, and can be far faster. Against 5 measured rates of silanes' and aluminium alkyls' eliminations at high pressure, the rates were off by a mean factor of 18.1 in ωB97M-V, 19.8 in PBE0-D3(BJ) and 86.0 in r²SCAN-D4. As free-energy barriers, in ωB97M-V, 8 differences between them of over 0.2 eV (0.68 on average) were 29% off, and 100% had the right sign. So ωB97M-V missed our pass mark (tenfold, with differences under 50% off and 85% right in sign). No transition metal's rate was checked, nor the slowing at low pressure. These rates aren't in the simulation.", "Ir(C2H4)2Cp": {"fastest_at_400_°C": "Ir(C2H4)2Cp → Ir(C2H4)Cp + C2H4", "log10 of a ceiling on the calculated channels' forward rate per second at 200, 300 and 400 °C": {"ωB97M-V": [-3.6, 0.2, 2.9], "PBE0-D3(BJ)": [-4.6, -0.6, 2.2], "r²SCAN-D4": [-4.5, -0.5, 2.4], "ωB97M(2)": [-5.3, -1.1, 1.8], "CCSD(T)": [-4.0, -0.1, 2.7]}}, "SiH2Cl2": {"fastest_at_400_°C": "SiH2Cl2 → SiHCl + HCl", "log10 of the calculated channels' forward rate per second at 200, 300 and 400 °C": {"ωB97M-V": [-18.9, -13.3, -9.4], "PBE0-D3(BJ)": [-17.4, -12.1, -8.4], "r²SCAN-D4": [-18.2, -12.7, -8.9], "ωB97M(2)": [-19.7, -14.0, -10.0], "CCSD(T)": [-19.3, -13.6, -9.7]}}}}, "simulated_growth": {"about": "Simulated every 25 °C. Growth is the metal's atoms a nm² in the last cycle, and counts from 0.15. It's unlimited, as in chemical vapour deposition, if it's over 30 or if a dose of the precursor by itself still deposits over a quarter as much after 200 to 1,900 s of it, on the shared steps, which lack any traps or routes that this cycle's add. That deposit may then still be changing, by tenfold or more. What one reactant deposits otherwise is named at about that share, and etching is a net loss of the metal. Such rates assume an endless supply of gas. Self-limited growth needn't be saturated, since the cycle may clear the residues that stop a reactant by itself. A window is where growth is self-limited, the metal's share of the deposit is within 9 at.% of the film's, the precursor doesn't go on depositing with its residues, and no foreign solid is named. One is named only if it's favoured at the end of every dose (in unlimited growth, of the precursor's), among the elements and the incomplete set of compounds, nearly all binary, that were calculated. The face also has to hold over one atom a nm² of each of its foreign elements, even if only in whole ligands, so a solid may be favoured within a window too. Of several, the one that gains most for each of its atoms is named, though another may be more stable. Wherever growth passed those tests as self-limited, up to five cycles were also run with the precursor's dose 100 times as long, and likewise with that of any co-reactant with Al or Zn. The precursor's part of a deposit is its metal, and that co-reactant's is all the rest. Unless that part was then under 4.5 atoms a nm², or under 7.5 times the usual growth, whole runs followed with the dose 10 and 100 times as long, and one that swings gives its mean. A rise from one length to the next is steep if each usual dose's length adds over 0.15 atoms a nm², and over a quarter of the usual growth. Growth doesn't count as self-limited where that part passes 45 atoms a nm² (80 for the precursor on a metal, with a co-reactant of Si or B, or with one of Al or Zn where the precursor alone deposits under 0.15) with or after a steep rise, even if it then levels off. Where the hundredfold dose gave under 45, but over 13.5 and over 22.5 times the usual growth, a dose 1,000 times as long was run too, which counts only if its own rise is steep. All those runs start from the clean face, which a longer dose can poison sooner, so a rise can be missed. The amounts are given up to 400 °C, and not for the further runs. All four functionals put every checked deposition from a halide, a carbonyl or RuO4 too far uphill, by about half of its enthalpy's mean size, so a lack of growth, or etching, may be false even where they agree.", "doubt": "At 375 °C in rev-vdW-DF2; 400 to 425 °C in optB88-vdW the deposit's ratio of Si to Ir is over an eighth off 1, so some or all of it is another silicide or the metal, though it counts as IrSi. Any metal from the precursor by itself grows at this compound face's rates, though it would soon cover the face, so such growth may be false. The precursor's carbon has no sink in the model's main runs, so any that stays shuts the face, and limits the growth by assumption. A lack of deposition by the precursor alone, or a window's upper end, is therefore no sign that it's stable. In the other limit, if its carbon can also become graphite with no barrier, which may be too easy, the precursor alone first goes on depositing at 400 °C in rev-vdW-DF2. Only bare C atoms and chains become graphite, so any other fragments can jam the face, and delay that by over 100 K. In rev-vdW-DF2 at 375 °C more of the metal goes into Ir4Si5 than into IrSi. It counts as the film because the whole deposit is within 9 at.% of its composition. In rev-vdW-DF2 at 350 and 400 °C a dose converts or removes nearly all of the main solid in the one layer within reach, so with a deeper reach it might go on. Whether rev-vdW-DF2 has a window rests on which adsorbates are assumed to crowd each other.", "rev-vdW-DF2": {"outcomes": {"50 to 150 °C": "no growth of IrSi", "175 to 250 °C": "no growth of IrSi, with solid C favoured", "275 to 325 °C": "self-limited growth, with solid C favoured", "350 °C": "self-limited growth, with solid C favoured; a dose converts or removes nearly all of the main solid within reach, so the amounts may depend on that assumed depth", "375 °C": "self-limited growth", "450 to 475 °C": "self-limited growth, off the film's composition, with solid SiC favoured; a dose converts or removes nearly all of the main solid within reach, so the amounts may depend on that assumed depth", "500 °C": "self-limited growth, off the film's composition; a dose converts or removes nearly all of the main solid within reach, so the amounts may depend on that assumed depth", "525 to 550 °C": "growth, off the film's composition; a dose converts or removes nearly all of the main solid within reach, so the amounts may depend on that assumed depth; the deposit rises steeply with a longer dose of Ir(C2H4)2Cp, to several layers", "575 to 625 °C": "unlimited growth, off the film's composition, with solid C favoured; a dose converts or removes nearly all of the main solid within reach, so the amounts may depend on that assumed depth", "650 °C": "unlimited growth, off the film's composition, with solid C favoured"}, "°C": [100, 150, 200, 250, 300, 350, 400], "Ir in a cycle": [0, 0, 0, 0.03, 1.4, 4.6, 5.9], "Si in a cycle": [0, 0, 0, 0.039, 1.5, 5.6, 8.7], "Ir from the precursor alone, with no sink for its carbon": [0, 0, 0, 0.014, 0, 0.0071, 0.041], "Ir from the precursor alone, if its residues can form solids, and its carbon graphite, with no barrier": [0, 0, 0, 0.014, 0, 0.029, 0.44], "C left in broken ligands by its first dose": [0.061, 0.09, 0.14, 1.1, 5.0, 13, 13], "at_250_°C_where_the_cycles_give_no_growth": {"left_on_each_nm2": {"SiCl2*": 4.2, "Ir(Cp)*": 2.4, "H*": 0.16, "Ir(cyclo[CCHCHCHCH])*": 0.15}, "most_limiting_step": "Ir(cyclo[CCHCHCHCH])* → Ir* + cyclo[CCHCHCHCH]*, in the dose and purge of SiH2Cl2. Its barrier on the bare face is 1.57 eV. Made ten times faster both ways, it raises the growth a few cycles later from 0.03 to 0.24, the most of 18 tried that pile up no residue. Over the last 20 of 200 more cycles the mean growth is 0.21 with that haste, and 0.029 without. It makes a bare adatom, which real growth may not need."}}, "r²SCAN+rVV10": {"outcomes": {"50 to 100 °C": "no growth of IrSi", "125 to 350 °C": "no growth of IrSi, with solid C favoured", "375 to 425 °C": "self-limited growth, with solid C favoured", "450 °C": "self-limited growth, with solid C favoured; a dose converts or removes nearly all of the main solid within reach, so the amounts may depend on that assumed depth", "475 °C": "self-limited growth, off the film's composition, with solid C favoured; a dose converts or removes nearly all of the main solid within reach, so the amounts may depend on that assumed depth", "500 to 525 °C": "self-limited growth, off the film's composition; a dose converts or removes nearly all of the main solid within reach, so the amounts may depend on that assumed depth", "550 to 625 °C": "unlimited growth, off the film's composition, with solid C favoured; a dose converts or removes nearly all of the main solid within reach, so the amounts may depend on that assumed depth", "650 °C": "unlimited growth, off the film's composition, with solid C favoured"}, "°C": [100, 150, 200, 250, 300, 350, 400], "Ir in a cycle": [0, 0, 0, 0, 0, 0.059, 1.4], "Si in a cycle": [0, 0, 0, 0.0071, 0.01, 0.082, 1.8], "Ir from the precursor alone, with no sink for its carbon": [0, 0, 0, 0, 0, 0.0094, 0.008], "Ir from the precursor alone, if its residues can form solids, and its carbon graphite, with no barrier": [0, 0, 0, 0, 0, 0.016, 0.039], "C left in broken ligands by its first dose": [2.5, 1.9, 0.53, 0.16, 0.3, 0.77, 4.2], "at_350_°C_where_the_cycles_give_no_growth": {"left_on_each_nm2": {"SiCl2*": 4.2, "Ir(Cp)*": 2.3, "CHCHCH*": 0.31, "H*": 0.18}, "most_limiting_step": "Ir(cyclo[CCHCHCHCH])* → Ir* + cyclo[CCHCHCHCH]*, in the dose and purge of Ir(C2H4)2Cp. Its barrier on the bare face is 1.79 eV. Made ten times faster both ways, it raises the growth a few cycles later from 0.059 to 0.51, the most of 20 tried that pile up no residue. Over the last 20 of 200 more cycles the mean growth is 0.41 with that haste, and 0.059 without. It makes a bare adatom, which real growth may not need."}}, "optB88-vdW": {"outcomes": {"50 to 150 °C": "no growth of IrSi", "175 to 250 °C": "no growth of IrSi, with solid C favoured", "275 to 325 °C": "self-limited growth, off the film's composition, with solid C favoured", "350 °C": "self-limited growth, with solid C favoured", "375 °C": "self-limited growth, with solid C favoured; a dose converts or removes nearly all of the main solid within reach, so the amounts may depend on that assumed depth", "400 to 425 °C": "self-limited growth; a dose converts or removes nearly all of the main solid within reach, so the amounts may depend on that assumed depth", "450 to 475 °C": "self-limited growth, off the film's composition; a dose converts or removes nearly all of the main solid within reach, so the amounts may depend on that assumed depth", "500 to 525 °C": "growth, off the film's composition; a dose converts or removes nearly all of the main solid within reach, so the amounts may depend on that assumed depth; the deposit rises steeply with a longer dose of Ir(C2H4)2Cp, to several layers", "550 to 650 °C": "unlimited growth, off the film's composition, with solid C favoured; a dose converts or removes nearly all of the main solid within reach, so the amounts may depend on that assumed depth"}, "°C": [100, 150, 200, 250, 300, 350, 400], "Ir in a cycle": [0, 0, 0.007, 0.088, 0.5, 1.6, 6.6], "Si in a cycle": [0, 0, 0.0073, 0.022, 0.28, 1.1, 8.7], "Ir from the precursor alone, with no sink for its carbon": [0, 0, 0, 0.018, 0, 0.0062, 0.1], "Ir from the precursor alone, if its residues can form solids, and its carbon graphite, with no barrier": [0, 0, 0, 0.018, 0, 0.013, 0.56], "earlier_cycles_that_did_grow_where_the_last_doesn't,_if_ten_or_more": {"250 °C": 39}, "C left in broken ligands by its first dose": [0.093, 0.16, 0.58, 2.1, 8.0, 14, 15], "at_250_°C_where_the_cycles_give_no_growth": {"left_on_each_nm2": {"Cl*": 7.6, "cyclo[CCHCHCHCH]*": 2.3, "CHCHCH*": 0.58, "Ir(cyclo[CCHCHCHCH])*": 0.25}, "most_limiting_step": "SiH2Cl2* → SiHCl2* + H*, in the dose and purge of SiH2Cl2. Its barrier on the bare face is 0.09 eV. Made ten times faster both ways, it raises the growth a few cycles later from 0.088 to 0.31, the most of 18 tried that pile up no residue. Over the last 20 of 200 more cycles the mean growth is 0.46 with that haste, and 0.075 without."}}, "RPBE": {"outcomes": {"50 to 650 °C": "no growth of IrSi"}, "°C": [100, 150, 200, 250, 300, 350, 400], "Ir in a cycle": [0, 0, 0, 0, 0, 0, 0], "Si in a cycle": [0, 0, 0, 0, 0, 0, 0], "Ir from the precursor alone, with no sink for its carbon": [0, 0, 0, 0, 0, 0, 0], "Ir from the precursor alone, if its residues can form solids, and its carbon graphite, with no barrier": [0, 0, 0, 0, 0, 0, 0], "still_changing_in_the_last_cycle": "300 and 425 to 450 °C", "C left in broken ligands by its first dose": [0, 0, 0, 0, 0, 0, 0], "at_400_°C_where_the_cycles_give_no_growth": {"left_on_each_nm2": {"Si*": 7.0, "SiCl*": 0.26}, "most_limiting_step": "Ir(C2H4)2(Cp)* → Ir(C2H4)(Cp)* + C2H4*, in the dose and purge of Ir(C2H4)2Cp. Its barrier on the bare face is 0.45 eV. Made ten times faster both ways, it raises the growth a few cycles later from 2.7e-05 to 8.8e-05, the most of 21 tried that pile up no residue. Over the last 20 of 200 more cycles the mean growth is 8.8e-05 with that haste, and 2.7e-05 without."}}, "rev-vdW-DF2, if every adsorbate crowds every other": {"50 to 225 °C": "no growth of IrSi", "250 to 275 °C": "no growth of IrSi, with solid C favoured", "300 to 350 °C": "no growth of IrSi", "375 to 425 °C": "self-limited growth, off the film's composition", "450 to 650 °C": "no growth of IrSi"}, "rev-vdW-DF2, if a metal atom can join or leave the film with one halogen, as at a kink": {"50 to 150 °C": "no growth of IrSi", "175 to 250 °C": "no growth of IrSi, with solid C favoured", "275 to 325 °C": "self-limited growth, with solid C favoured", "350 °C": "self-limited growth, with solid C favoured; a dose converts or removes nearly all of the main solid within reach, so the amounts may depend on that assumed depth", "375 °C": "self-limited growth", "450 to 475 °C": "self-limited growth, off the film's composition, with solid SiC favoured; a dose converts or removes nearly all of the main solid within reach, so the amounts may depend on that assumed depth", "500 °C": "self-limited growth, off the film's composition; a dose converts or removes nearly all of the main solid within reach, so the amounts may depend on that assumed depth", "525 to 550 °C": "growth, off the film's composition; a dose converts or removes nearly all of the main solid within reach, so the amounts may depend on that assumed depth; the deposit rises steeply with a longer dose of Ir(C2H4)2Cp, to several layers", "575 to 625 °C": "unlimited growth, off the film's composition, with solid C favoured; a dose converts or removes nearly all of the main solid within reach, so the amounts may depend on that assumed depth", "650 °C": "unlimited growth, off the film's composition, with solid C favoured"}}, "one_simulated_cycle": {"about": "Cycle 8 of rev-vdW-DF2's simulation at 375 °C, on each nm². Only the largest amounts are given.", "doses": [{"dose": "Ir(C2H4)2Cp", "gases_given_off_less_taken_up": {"C2H4(g)": 10, "Ir(C2H4)2Cp(g)": -5.2, "CpH(g)": 2.5, "C2H2(g)": 0.23, "HCl(g)": 0.094, "SiCl2(g)": 0.084, "H2(g)": 0.044}, "left_after_its_purge": {"Cl*": 3.8, "cyclo[CCHCHCHCH]*": 2.1, "SiCl2*": 0.93, "CHCHCCH*": 0.35, "CHCHCH*": 0.33, "SiCl*": 0.22}, "change_in_solids": {"IrSi(s)": 10, "Ir4Si5(s)": -0.64, "Ir3Si4(s)": -0.55, "Ir3Si5(s)": -0.34}}, {"dose": "SiH2Cl2", "gases_given_off_less_taken_up": {"SiH2Cl2(g)": -51, "SiCl2(g)": 44, "H2(g)": 41, "HCl(g)": 14, "CpH(g)": 2.4, "C2H4(g)": 0.52, "CH3CHCH2(g)": 0.014}, "left_after_its_purge": {"SiCl*": 1.9, "SiCl2*": 1.9, "Si*": 0.78, "Cl*": 0.43}, "change_in_solids": {"IrSi(s)": -10, "Ir4Si5(s)": 1.3, "Ir3Si4(s)": 1.1, "Ir3Si5(s)": 0.65}}]}, "simulated_window_up_to_400_°C": {"rev-vdW-DF2": "375 °C", "r²SCAN+rVV10": "none", "optB88-vdW": "400 °C", "RPBE": "none", "agreement": "The functionals disagree on whether there is one.", "rev-vdW-DF2, if every adsorbate crowds every other": "none", "rev-vdW-DF2, if a metal atom can join or leave the film with one halogen, as at a kink": "375 °C", "what the precursor's own deposition leaves of each window if its carbon can also become graphite with no barrier": {"rev-vdW-DF2": "375 °C", "optB88-vdW": "400 °C"}, "caveat": "Within rev-vdW-DF2's window, a long dose of the precursor by itself favours solid C. It might go on decomposing on that solid, which the model can't show, so a real window may end far lower.", "solids_within_a_cycle": "At 375 °C rev-vdW-DF2 favours solid C after Ir(C2H4)2Cp, by 1.61 eV an atom. The model keeps such atoms on top, for another dose to remove, so a real film may be less pure, or that solid.", "self-limited growth, without the window's other conditions": {"rev-vdW-DF2": "275 to 400 °C", "r²SCAN+rVV10": "375 to 400 °C", "optB88-vdW": "275 to 400 °C", "RPBE": "none"}}}